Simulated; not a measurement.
{"formula": "Tl3LaNp2Te6", "space_group": "C2/m", "property": "altermagnetism and spin splitting", "method": {"name": "r²SCAN+rVV10", "program": "dft", "known_error": "Its classing of a given order agreed with a second analysis for all 137 antiferromagnets in our tests, so it is as sure as the calculated order and structure."}, "notes": ["These values belong to the calculated collinear order, which may well not be the real one, and another order would have others.", "The values leave out spin–orbit coupling.", "The remaining notes are on the crystal's structure and ground state.", "A partly filled 5f shell has several states in r²SCAN, and a calculation can end in one that is up to 0.1 eV per atom above the lowest, with another gap and another ranking of the magnetic orders.", "The moments on neptunium are the spins alone, without the orbital moment, which opposes the spin and is usually as large or larger. The real moments on neptunium, and their order, may be quite different, or they may vanish.", "The ground state leaves out spin–orbit coupling, which may narrow its gap.", "With moments on an open 5f shell, the gap in r²SCAN+rVV10 was typically one to two thirds of HSE06's in our tests, both without spin–orbit coupling, which may narrow them.", "r²SCAN+rVV10 can choose the wrong magnetic order, or give one to a crystal that really has none."], "structure": {"cell": {"a": 7.909, "b": 13.697, "c": 8.451, "beta": 108.18}, "sites": [["Tl", "2a", 0, 0, 0], ["Tl", "4g", 0, 0.3346, 0], ["La", "2d", 0, 0.5, 0.5], ["Np", "4h", 0, 0.1669, 0.5], ["Te", "4i", 0.2348, 0, 0.7208], ["Te", "8j", 0.2436, 0.3307, 0.7225]], "relaxed_in": "r²SCAN+rVV10", "starting_structure": "a calculated one from the Alexandria database"}, "values": {"is_altermagnet": false, "largest_spin_moment_within_a_sphere_μB": 3.83}, "ground_state": {"method": "r²SCAN+rVV10", "program": "dft", "energy_above_hull_meV_per_atom": 0, "magnetic_order": "antiferromagnetic"}, "notes_on_the_results": {"notes": ["In the calculated order, spins are parallel out to 7.91 Å, and opposed in all of the Np–Np pairs at 8.45 Å and in none at 9.13 Å. The real crystal's pattern can be another.", "It isn't an altermagnet, since a translation takes one spin's atoms to the other's, which makes the two spins' bands the same at every k-point. None of the orders that were searched is one."]}}